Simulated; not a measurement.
{"formula": "BaRuV2O8", "space_group": "C2/m", "property": "Bader charges", "method": {"name": "r²SCAN, with Bader's analysis of the density", "program": "our DFT code", "known_error": "In our tests on over 100 crystals, our DFT code's and VASP's mean charges of an element differed by 0.01 e in the median, and by about 0.3 e at most, in perchlorates, where our DFT code's match a calculation with all the electrons."}, "notes": ["Sites are numbered by element in the order of the structure's list, and are given only where an element's atoms differ by 0.05 e or more.", "A Bader charge is not an oxidation state: in a salt it's usually smaller, and in an alloy it also counts how the atoms share the space.", "Our own script averages the atoms' charges, and gives any maximum of the density on a bond between two like atoms of a non-metal or metalloid to those atoms.", "The remaining notes are on the crystal's structure and ground state.", "r²SCAN can choose the wrong magnetic order, or give one to a crystal that really has none."], "caution": "The crystal's structure or ground state is in some doubt; see the notes after the results.", "values": {"mean_charges_e": {"Ba": 1.7, "Ru": 2.05, "V": 2.24, "O": -1.03}, "charges_of_unlike_sites_e": {"O1": -0.95, "O2": -1.03, "O3": -1.07}, "mean_basin_volumes_Å3": {"Ba": 25.5, "Ru": 10.3, "V": 7.8, "O": 16.1}}, "structure": {"cell": {"a": 8.666, "b": 5.588, "c": 7.6, "beta": 93.72}, "sites": [["Ba", "2a", 0, 0, 0], ["Ru", "2c", 0, 0, 0.5], ["V", "4i", 0.3708, 0, 0.7055], ["O", "4i", 0.2243, 0, 0.5492], ["O", "4i", 0.3115, 0, 0.9083], ["O", "8j", -0.0161, 0.2408, 0.6856]], "relaxed_in": "r²SCAN", "starting_structure": "a calculated one from the Open Quantum Materials Database"}, "ground_state": {"method": "r²SCAN", "program": "our DFT code", "energy_above_hull_meV_per_atom": 27, "magnetic_order": "antiferromagnetic"}, "notes_on_the_results": {"notes": ["The remaining notes are on the crystal's structure and ground state.", "In its magnetic order, a distortion strains the crystal by up to 0.7% and shifts atoms by up to 0.05 Å, which is averaged out in the structure that is given.", "Without a U, the gap in r²SCAN of a compound with moments on an open d shell can be several times too narrow.", "The ground state leaves out spin–orbit coupling, which is strong on Ru, and can change or remove the moments, and with them the order and any gap."]}, "run_times": {"this_property": ["Our DFT code, r²SCAN single point with Bader charges (24 atoms, 288 k-points, spin-polarised): 2.2 min on 16 vCPUs (AMD EPYC)."]}}